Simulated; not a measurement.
{"formula": "Sr3YMn2O8", "space_group": "Amm2", "property": "Bader charges", "method": {"name": "r²SCAN+U (U = 1.7 eV on Mn), with Bader's analysis of the density", "program": "our DFT code", "known_error": "In our tests on over 100 crystals, our DFT code's and VASP's mean charges of an element differed by 0.01 e in the median, and by about 0.3 e at most, in perchlorates, where our DFT code's match a calculation with all the electrons."}, "notes": ["Sites are numbered by element in the order of the structure's list, and are given only where an element's atoms differ by 0.05 e or more.", "A Bader charge is not an oxidation state: in a salt it's usually smaller, and in an alloy it also counts how the atoms share the space.", "Our own script averages the atoms' charges, and gives any maximum of the density on a bond between two like atoms of a non-metal or metalloid to those atoms.", "Electrons between the atoms, as in an electride, count as an atom's unless the density has a maximum there.", "The remaining notes are on the crystal's structure and ground state.", "r²SCAN+U can choose the wrong magnetic order, or give one to a crystal that really has none."], "caution": "The crystal's structure or ground state is in some doubt; see the notes after the results.", "values": {"mean_charges_e": {"Sr": 1.59, "Y": 2.22, "Mn": 1.88, "O": -1.34}, "charges_of_unlike_sites_e": {"O1": -1.37, "O2": -1.38, "O3": -1.34, "O4": -1.44, "O5": -1.3}, "mean_basin_volumes_Å3": {"Sr": 15.7, "Y": 13.4, "Mn": 6.9, "O": 13.2}}, "structure": {"cell": {"a": 5.442, "b": 5.436, "c": 12.146}, "sites": [["Sr", "2a", 0, 0, 0], ["Sr", "2a", 0, 0, 0.2875], ["Sr", "2b", 0.5, 0, 0.4967], ["Y", "2b", 0.5, 0, 0.7766], ["Mn", "2a", 0, 0, 0.6428], ["Mn", "2b", 0.5, 0, 0.1421], ["O", "2a", 0, 0, 0.4859], ["O", "2a", 0, 0, 0.8031], ["O", "2b", 0.5, 0, 0.3002], ["O", "2b", 0.5, 0, 0.9659], ["O", "8f", 0.2589, 0.2429, 0.6481]], "relaxed_in": "r²SCAN+U (U = 1.7 eV on Mn)", "starting_structure": "a guess, made by putting other elements into another crystal's structure, and relaxing or resizing it with learned potentials"}, "ground_state": {"method": "r²SCAN+U", "program": "our DFT code", "energy_above_hull_meV_per_atom": 26, "magnetic_order": "ferromagnetic", "kind_of_order_is_decided_in_this_method": false}, "notes_on_the_results": {"notes": ["The remaining notes are on the crystal's structure and ground state.", "The magnetic order is undecided, since the lowest states are too close to rank with confidence.", "The crystal comes out as a metal with its U, which suits insulators: a U favours moments, and an order of charges or orbitals that would open a gap can be missed."]}, "run_times": {"this_property": ["Our DFT code, r²SCAN+U single point with Bader charges (14 atoms, 480 k-points, spin-polarised): 60 s on 16 vCPUs (AMD EPYC)."]}}